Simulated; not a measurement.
{"subject": "a clean grain boundary", "material": "Cu (fcc)", "boundary": "Σ27 (552)[1-10] symmetric tilt boundary", "method": "Plane-wave PAW DFT in our DFT code, at 0 K, without vibrations or spin–orbit coupling. The cell is a periodic bicrystal of 126 atoms, with two equivalent boundaries about 16 Å apart. r²SCAN relaxed its atoms (to 0.01 eV/Å, from a shaken start in place of the program's test for saddles) and its third vector, with the other two held at r²SCAN's bulk lattice. The boundary's energy is the bicrystal's excess over the perfect crystal, on the same k-points in the plane. The work of separation is the energy to part one boundary into two faces in the same repeat, so it has no plastic work and no larger reconstruction. The faces are as the cut leaves them, and may keep part of the boundary. r²SCAN relaxed the faces on a coarser mesh, and their energy is on the bicrystal's. The values in PBEsol and RPBE are single points on r²SCAN's structures, scaled evenly to each method's own bulk volume. The bicrystal's mesh has 72 k-points, a Gaussian smearing of 0.15 eV is extrapolated to none, and the smooth cutoff's middle is 450 eV in r²SCAN, 450 eV in PBEsol and 450 eV in RPBE. The search for lower electronic states was on for these energies.", "search": "Potentials only proposed the structures. 2,568 trials, many with annealing, varied the grains' slide and the boundary's number of atoms, in repeats of up to 2 coincidence cells. Most ran on the learned potential NEP89, and the learned potential PET-MAD ranked the best. The first two searches, which were independent, ended on the same energy. r²SCAN relaxed 5 candidates, and this is the lowest that ended soundly, or the simplest within 0.003 J/m² plus 0.7% of it. The cut is the weakest that the potential found among 88 flat and wavy ones, with the two weakest compared in r²SCAN.", "lab_check": "This sort missed its lab check, of clean boundaries in metals. The median of three of our higher-energy boundaries stood for a polycrystal. The energies were measured hot, and ours are at 0 K. Works of separation are unchecked.", "our_tests": "These are of samples from all our crystals. Of 62 boundaries searched again, about three times as long and from other seeds, 4 fell by 3 to 5% in energy and no other by over 1%. In 30, grains 1.7 times as thick changed the energy by 1.3% on average (at most 6.5%), and the excess volume by 0.03 Å (10% of its mean). Relaxing 13 again, with no symmetry and the program's own tolerances and test for saddles, left 12 within 0.5%, while one grain of the other transformed. On six, VASP's r²SCAN was within 3% of our DFT code's in the work of separation, and in the energy within 4%, or 0.003 J/m² for a twin of 0.02.", "geometry": {"relation": "The upper grain is the lower one turned by 180° about the boundary's normal.", "disorientation_deg": 31.6, "lower_grain's_directions": {"x": "[1-10]", "y": "[11-5]"}, "r²SCAN_lattice_constants_A": [3.576, 3.576, 3.576], "in_series": ["symmetric tilt about [1-10], at 148.4° (the tilt angle, which is 0° on (001))"]}, "boundary_energy_J_m2": {"r²SCAN": 0.92, "PBEsol": 0.967, "RPBE": 0.748}, "work_of_separation_J_m2": {"r²SCAN": 2.66, "PBEsol": 2.8, "RPBE": 1.84}, "agreement": "The methods agree on the sign of the boundary's energy, and span 24% of r²SCAN's value. The methods agree on the sign of the work of separation, and span 36% of r²SCAN's value.", "r²SCAN_form": {"about": "A bond joins atoms within 3.05 Å. An atom is disturbed if its nearest shells, of twelve or more atoms, lie, as a root mean square, over a tenth of the shortest bond from their places in either grain. A hole's radius is the distance from its middle to the nearest nucleus. Counts are for one boundary.", "excess_volume_A3_per_A2": 0.22, "repeat_in_coincidence_cells": 1, "repeat's_area_A2": 47.0, "the_boundary's_plane_is": "a glide plane", "disturbed_atoms_per_nm2": 42.6, "net_bonds_missing_per_nm2": 21.3, "bonds_cut_in_separation_per_nm2": 46.8, "shortest_distances_A": {"bicrystal": {"Cu–Cu": 2.35}, "bulk": {"Cu–Cu": 2.53}}, "roomiest_hole's_radius_A": {"bicrystal": 2.0, "bulk": 1.79}}, "r²SCAN_sites": {"about": "The 12 most disturbed of the boundary's unlike sites, and then the bulk's.", "columns": ["element", "height_over_the_boundary_A", "in_each_repeat", "bonds", "shortest_bond_A", "mean_bond_A", "voronoi_volume_A3", "bader_charge_e"], "rows": [["Cu", 0.44, 2, 10, 2.42, 2.49, 12.1, -0.04], ["Cu", 1.47, 2, 11, 2.4, 2.51, 11.6, -0.03], ["Cu", 1.69, 2, 11, 2.47, 2.52, 12.1, -0.01], ["Cu", 0.59, 2, 11, 2.35, 2.57, 12.6, 0.02], ["Cu", 2.49, 2, 10, 2.35, 2.49, 12.0, -0.03], ["Cu", 0.91, 2, 11, 2.42, 2.55, 12.5, 0.05], ["Cu", 0.48, 2, 11, 2.4, 2.45, 10.8, -0.05], ["Cu", 2.94, 2, 13, 2.53, 2.61, 12.2, 0.03], ["Cu", 2.07, 2, 11, 2.47, 2.53, 12.1, 0.02], ["Cu", 1.11, 2, 11, 2.46, 2.53, 12.1, 0.01], ["Cu", 2.08, 2, 12, 2.42, 2.51, 11.1, 0.0], ["Cu", 4.81, 2, 12, 2.47, 2.54, 11.6, 0.01], ["Cu", "bulk", null, 12, 2.53, 2.53, 11.4, 0.0]]}, "r²SCAN_other_forms": [{"repeat_in_coincidence_cells": 1, "boundary_energy_J_m2": 0.956, "excess_volume_A3_per_A2": 0.33}, {"repeat_in_coincidence_cells": 1, "boundary_energy_J_m2": 0.975, "excess_volume_A3_per_A2": 0.23}], "r²SCAN_structure": {"about": "The relaxed bicrystal, in Cartesian Å. One boundary lies at z = 15.55, and the other at about 0.", "cell": [[2.528, 0.0, 0.0], [0.0, 18.58, 0.0], [0.0, 0.0, 31.101]], "atoms": ["Cu 1.26 2.78 0.44", "Cu 0.00 8.00 0.48", "Cu 1.26 15.47 0.59", "Cu 1.26 10.07 0.91", "Cu 0.00 4.79 1.11", "Cu 1.26 17.88 1.47", "Cu 0.00 12.13 1.69", "Cu 0.00 1.33 2.07", "Cu 1.26 6.68 2.08", "Cu 1.26 14.09 2.49", "Cu 0.00 8.79 2.77", "Cu 1.26 3.37 2.85", "Cu 0.00 16.25 2.94", "Cu 1.26 10.82 3.43", "Cu 0.00 5.34 3.71", "Cu 1.26 18.42 3.80", "Cu 0.00 12.83 4.20", "Cu 1.26 7.41 4.46", "Cu 0.00 1.92 4.53", "Cu 1.26 14.96 4.81", "Cu 0.00 9.47 5.18", "Cu 1.26 3.96 5.34", "Cu 0.00 17.02 5.47", "Cu 1.26 11.50 5.92", "Cu 0.00 6.03 6.13", "Cu 1.26 0.52 6.22", "Cu 0.00 13.58 6.58", "Cu 1.26 8.10 6.88", "Cu 0.00 2.57 7.00", "Cu 1.26 15.66 7.22", "Cu 0.00 10.14 7.64", "Cu 1.26 4.64 7.78", "Cu 0.00 17.73 7.92", "Cu 1.26 12.21 8.33", "Cu 0.00 6.72 8.56", "Cu 1.26 1.19 8.67", "Cu 0.00 14.28 8.98", "Cu 1.26 8.77 9.33", "Cu 0.00 3.26 9.42", "Cu 1.26 16.37 9.64", "Cu 0.00 10.85 10.08", "Cu 1.26 5.33 10.21", "Cu 0.00 18.40 10.37", "Cu 1.26 12.91 10.74", "Cu 0.00 7.37 11.02", "Cu 1.26 1.88 11.09", "Cu 0.00 15.04 11.35", "Cu 1.26 9.45 11.75", "Cu 0.00 3.95 11.84", "Cu 1.26 17.05 12.12", "Cu 0.00 11.62 12.61", "Cu 1.26 5.92 12.70", "Cu 0.00 0.50 12.78", "Cu 1.26 13.78 13.06", "Cu 1.26 2.61 13.47", "Cu 0.00 7.96 13.48", "Cu 0.00 15.74 13.86", "Cu 1.26 9.99 14.09", "Cu 0.00 4.50 14.44", "Cu 1.26 17.80 14.64", "Cu 1.26 12.40 14.96", "Cu 0.00 1.29 15.07", "Cu 1.26 6.51 15.11", "Cu 1.26 15.80 15.99", "Cu 0.00 10.58 16.03", "Cu 1.26 3.11 16.14", "Cu 1.26 8.51 16.46", "Cu 0.00 13.79 16.66", "Cu 1.26 0.70 17.02", "Cu 0.00 6.45 17.24", "Cu 0.00 17.25 17.62", "Cu 1.26 11.90 17.63", "Cu 1.26 4.49 18.04", "Cu 0.00 9.79 18.32", "Cu 1.26 15.21 18.40", "Cu 0.00 2.33 18.49", "Cu 1.26 7.76 18.98", "Cu 0.00 13.24 19.26", "Cu 1.26 0.16 19.35", "Cu 0.00 5.75 19.75", "Cu 1.26 11.17 20.01", "Cu 0.00 16.66 20.08", "Cu 1.26 3.62 20.36", "Cu 0.00 9.11 20.73", "Cu 1.26 14.62 20.89", "Cu 0.00 1.56 21.02", "Cu 1.26 7.08 21.47", "Cu 0.00 12.55 21.68", "Cu 1.26 18.06 21.77", "Cu 0.00 4.99 22.13", "Cu 1.26 10.48 22.43", "Cu 0.00 16.01 22.55", "Cu 1.26 2.92 22.77", "Cu 0.00 8.44 23.19", "Cu 1.26 13.93 23.33", "Cu 0.00 0.85 23.47", "Cu 1.26 6.37 23.88", "Cu 0.00 11.86 24.11", "Cu 1.26 17.39 24.22", "Cu 0.00 4.29 24.53", "Cu 1.26 9.81 24.88", "Cu 0.00 15.32 24.97", "Cu 1.26 2.21 25.19", "Cu 0.00 7.73 25.63", "Cu 1.26 13.25 25.76", "Cu 0.00 0.18 25.92", "Cu 1.26 5.67 26.29", "Cu 0.00 11.21 26.57", "Cu 1.26 16.70 26.64", "Cu 0.00 3.54 26.90", "Cu 1.26 9.13 27.30", "Cu 0.00 14.63 27.39", "Cu 1.26 1.53 27.67", "Cu 0.00 6.96 28.16", "Cu 1.26 12.66 28.25", "Cu 0.00 18.08 28.33", "Cu 1.26 4.80 28.61", "Cu 1.26 15.97 29.02", "Cu 0.00 10.62 29.03", "Cu 0.00 2.84 29.41", "Cu 1.26 8.59 29.64", "Cu 0.00 14.08 29.99", "Cu 1.26 0.78 30.19", "Cu 1.26 6.18 30.51", "Cu 0.00 17.29 30.62", "Cu 1.26 12.07 30.66"]}, "run_times": ["search for the boundary's low forms, on the learned potential NEP89 (in LAMMPS) and the learned potential PET-MAD, 2 runs: 1,333 to 1,592 s each on 16 vCPUs (AMD EPYC, Intel Xeon).", "r²SCAN relaxation of the bulk, in our DFT code (1 atoms): 13 s on 16 vCPUs (AMD EPYC).", "r²SCAN relaxation of one form of the boundary, with single points of it and of the perfect crystal, in our DFT code, 5 runs (120 to 126 atoms): 519 to 609 s each on 16 vCPUs (AMD EPYC).", "r²SCAN single points of the bicrystal and the perfect crystal, in our DFT code, 3 runs (63 to 126 atoms): 696 to 1,713 s each on 32 vCPUs (AMD EPYC).", "search for the weakest cut, on the learned potential PET-MAD (126 atoms): 118 s on 16 vCPUs (Intel Xeon).", "r²SCAN relaxation and single point of the cleaved cell, in our DFT code, 2 runs (126 atoms): 912 to 1,102 s each on 32 vCPUs (AMD EPYC).", "PBEsol relaxation of the bulk, in our DFT code (1 atoms): 12 s on 16 vCPUs (AMD EPYC).", "PBEsol single points of the bicrystal and the perfect crystal, in our DFT code (126 atoms): 696 s on 16 vCPUs (AMD EPYC).", "PBEsol single point of the cleaved cell, in our DFT code (126 atoms): 897 s on 32 vCPUs (Intel Xeon).", "RPBE relaxation of the bulk, in our DFT code (1 atoms): 13 s on 16 vCPUs (AMD EPYC).", "RPBE single points of the bicrystal and the perfect crystal, in our DFT code (126 atoms): 684 s on 16 vCPUs (AMD EPYC).", "RPBE single point of the cleaved cell, in our DFT code (126 atoms): 514 s on 32 vCPUs (AMD EPYC)."]}